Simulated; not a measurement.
{"formula": "Li2Pr2Ge3", "space_group": "Cmcm", "property": "optical response and colour of a metal", "method": {"name": "r²SCAN", "program": "our DFT code", "known_error": "In our tests on 21 metals, its reflectance near 633 nm missed the measured one by 4 percentage points in the median, but by 19 to 28 in copper, TiN and AuAl₂, and in an earlier test by 38 in VN."}, "notes": ["The spectrum is that of independent particles, without local fields or spin–orbit coupling. The free electrons' damping isn't calculated, but taken as 0.1 eV. The transitions between bands are smeared by 0.1 eV, and their lifetimes, which would smooth peaks and dips, are left out.", "A reflectance is a flat surface's at normal incidence, and the colour is that of its mirror reflection in daylight. They and ε are means over polarisations. The film is free-standing and has that mean ε, and the sunlight is AM1.5G. The sphere is far smaller than the wavelength, and a value for a range is a mean over photon energy.", "The 4f electrons of Pr are held in the core, so every transition from or to them is missing.", "The lowest plasmon is taken as the first energy at which ε₁ rises through zero with an ε₂ under 2, or under 5 if that zero is sharp. The strongest peak of energy loss can lie far higher. Over 8 eV ε₁ often grazes zero, so the plasmon can be many eV wide, and another zero could have counted. Its energy hasn't been tested against measurement.", "The remaining notes are on the crystal's structure and ground state.", "Pr is calculated as trivalent, with its 4f electrons held in the core, so their moment and levels are left out. Its PAW file is pslibrary's, regenerated with an added f projector that was set by agreement with VASP."], "structure": {"cell": {"a": 4.476, "b": 18.832, "c": 6.97}, "sites": [["Li", "8f", 0, 0.1904, 0.0616], ["Pr", "4c", 0, 0.3415, 0.25], ["Pr", "4c", 0, 0.5526, 0.25], ["Ge", "4c", 0, 0.72, 0.25], ["Ge", "8f", 0, 0.061, 0.5693]], "relaxed_in": "r²SCAN", "starting_structure": "a measured one from the Crystallography Open Database"}, "values": {"unscreened_plasma_energy_of_free_electrons_eV": 2.0, "least_unscreened_plasma_energy_over_polarisations_eV": 1.43, "polarisation_of_plasmon_and_onset": "along a", "lowest_plasmon_eV": 14.35, "interband_onset_eV": null, "reflectance_percent": {"450 nm": 46, "550 nm": 49, "633 nm": 48, "650 nm": 47}, "permittivity_at_633_nm": {"ε1": 10, "ε2": 19}, "interband_ε2": {"0.5 eV": 36, "0.75 eV": 25, "1 eV": 18, "1.25 eV": 15, "1.5 eV": 15, "2 eV": 20, "3 eV": 15, "5 eV": 10}, "colour_CIELAB": {"L*": 75, "a*": -1, "b*": 3, "C*": 3}, "sunlight_absorbed_by_an_opaque_piece_percent": 52, "daylight_through_a_10_nm_film_percent": 24, "width_of_hyperbolic_range_eV": 0.0, "absorption_of_a_small_sphere_in_water_um2_per_um3": {"400 to 700 nm": 12, "700 to 1350 nm": 5.4}, "mean_interband_ε2_from_800_to_2500_nm": 21}, "ground_state": {"method": "r²SCAN", "program": "our DFT code", "energy_above_hull_meV_per_atom": 0, "magnetic_order_without_4f_moments": "none"}, "notes_on_the_results": {"notes": ["The free electrons' plasma energy is 2.00 eV (2.3 along a, 1.4 along b and 2.2 along c). The plasmon is given for light polarised along a, where the crystal conducts best. That polarisation's ε₁ first rises through zero at 0.50 eV, but with an ε₂ of 44 that is too damped to count as a plasmon. The lowest zero that is sharp, or has little loss, is the plasmon at 14.35 eV.", "Up to 8 eV, the mean ε₂ of the transitions between bands has a local peak of 20 at 2.1 eV. For light polarised along a, the ε₂ of the transitions between bands is already over 1 at 0.3 eV, the lowest energy that is looked at, so no onset is given. A clear window, in which it stays under 1 just above the plasmon, is looked for only where the plasmon lies under 5 eV.", "At 633 nm, by axis, ε is 8.6 + 13i along a, 7.0 + 25i along b and 15 + 20i along c. Depending on the polarisation, it reflects 41% along a, 54% along b and 49% along c, a contrast of 13 points.", "The absorption of a small sphere of it in water has no strong, clear peak between 0.5 and 5 eV, but rises to 53 μm² per μm³ by 5 eV. The sphere's plasmon needs ε₁ near −3.5 and a small ε₂.", "From 3.22 eV to 4.33 eV, ε₁ is negative for one polarisation and positive for another, and that is the widest of several such stretches. But to count as hyperbolic it has to be larger in size than ε₂ in both, and no such range is 0.05 eV wide. Within that stretch it comes nearest at 3.44 eV, where ε is 3.2 + 11i along a, 0.64 + 16i along b and −3.8 + 16i along c."]}, "run_times": {"this_property": ["Our DFT code, r²SCAN single point with independent-particle optics (14 atoms, 240 k-points, 104 empty bands): 63 min on 4 vCPUs (AMD EPYC)."]}}